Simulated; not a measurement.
{"formula": "Sc5Au2Si2", "space_group": "Cmce", "property": "plasma frequency and Fermi velocity", "method": {"name": "r²SCAN", "program": "The DFT code and BoltzTraP2 26.3.1", "known_error": "In our tests on 28 metals, its plasma frequencies missed the measured ones by 13% in the median and were mostly too high, most of all in the magnets Fe and FeSn, at 1.7 and 2.6 times the measured."}, "notes": ["BoltzTraP2 interpolated the bands from 754 irreducible k-points. The sums over the Fermi surface are at 300 K, without spin–orbit coupling. The plasma frequency is Drude's, unscreened. All electrons are taken to have one mean free path λ, which isn't calculated. Correlations that make electrons heavier are left out."], "values": {"plasma_frequency_eV": 2.47, "rms_fermi_velocity_1e5_m_per_s": 2.54, "resistivity_times_mean_free_path_1e-16_ohm_m2": 23.0, "lowest_plasma_frequency_eV": 1.47, "highest_plasma_frequency_eV": 3.09, "resistivity_times_mean_free_path_along_best_axis_1e-16_ohm_m2": 15.0, "resistivity_times_mean_free_path_along_worst_axis_1e-16_ohm_m2": 58.7}, "structure": {"cell": {"a": 14.618, "b": 6.981, "c": 6.995}, "sites": [["Sc", "4a", 0, 0, 0], ["Sc", "16g", 0.1325, 0.1787, 0.327], ["Au", "8d", 0.2105, 0, 0], ["Si", "8f", 0, 0.1229, 0.6242]], "relaxed_in": "r²SCAN", "starting_structure": "a calculated one from the Alexandria database"}, "ground_state": {"method": "r²SCAN", "program": "dft", "energy_above_hull_meV_per_atom": 24, "magnetic_order": "none"}, "notes_on_the_results": {"notes": ["The plasma frequency is 3.09 eV along c, 2.57 along b and 1.47 along a, with a root mean square of 2.47. On their own k-mesh, these sums have 0.72 states per eV and atom at the Fermi level.", "The resistivity times λ is 15.0 × 10⁻¹⁶ Ω m² along c, 21.4 along b and 58.7 along a, with a harmonic mean of 23.0."]}, "run_times": {"this_property": ["r²SCAN single point with band energies, 7 runs (18 atoms, 144 k-points): from 13 s (bands at 42 k-points) to 53 s (bands at 754 k-points) on 16 vCPUs (AMD EPYC), summing to 3.4 min.", "BoltzTraP2, band interpolation and Boltzmann transport, 4 runs (18 atoms): from 2 s (9 bands, 115 irreducible k-points) to 4 s (9 bands, 754 irreducible k-points) on 4 vCPUs (AMD EPYC), summing to 13 s.", "Together these used 56 vCPU-minutes."]}}